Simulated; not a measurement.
{"formula": "Ba2InGaS5", "space_group": "Cmc2_1", "property": "electric field gradients and quadrupole couplings", "method": {"name": "r²SCAN+rVV10", "program": "dft", "known_error": "In our tests on 74 crystals, 83 quadrupole couplings of various elements lay typically 10% from the measured ones, and within 25% four times in five, though small ones can be far off."}, "notes": ["The gradients are for atoms at rest. Vzz is the tensor's principal value of largest size. A coupling is the size of eQVzz/h, for the isotope's tabulated quadrupole moment Q (Stone, IAEA, INDC(NDS)-0833, 2021). A site's number counts its element's sites in the structure's order.", "Spin–orbit coupling is left out, which can move the gradients at and beside In. In our tests it moved some heavy elements' by next to nothing, and Bi's in Bi₂Se₃ by over half.", "The remaining notes are on the crystal's structure and ground state.", "The gap in r²SCAN+rVV10 is typically 20 to 30% too narrow, by our tests."], "caution": "Some of these results are doubtful; see the notes after them.", "values": {"sites": {"Ba1": {"Vzz_1e21_V_per_m2": -10.4, "asymmetry": 0.15, "isotope": "137Ba", "quadrupole_coupling_size_MHz": 59.2, "highest_NQR_line_MHz": 29.7}, "Ba2": {"Vzz_1e21_V_per_m2": 3.57, "asymmetry": 0.93, "isotope": "137Ba", "quadrupole_coupling_size_MHz": 20.4, "highest_NQR_line_MHz": 11.6}, "In": {"Vzz_1e21_V_per_m2": 4.44, "asymmetry": 0.31, "isotope": "115In", "quadrupole_coupling_size_MHz": 82.9, "highest_NQR_line_MHz": 13.7}, "Ga": {"Vzz_1e21_V_per_m2": -4.53, "asymmetry": 0.5, "Vzz_axis": "towards a neighbouring S", "isotope": "69Ga", "quadrupole_coupling_size_MHz": 18.7, "highest_NQR_line_MHz": 9.75}, "S1": {"Vzz_1e21_V_per_m2": 10.3, "asymmetry": 0.45, "isotope": "33S", "quadrupole_coupling_size_MHz": 17.2, "highest_NQR_line_MHz": 8.91}, "S2": {"Vzz_1e21_V_per_m2": -8.21, "asymmetry": 0.86, "isotope": "33S", "quadrupole_coupling_size_MHz": 13.8, "highest_NQR_line_MHz": 7.69}, "S3": {"Vzz_1e21_V_per_m2": -4.02, "asymmetry": 0.51, "isotope": "33S", "quadrupole_coupling_size_MHz": 6.74, "highest_NQR_line_MHz": 3.52}, "S4": {"Vzz_1e21_V_per_m2": 9.19, "asymmetry": 0.3, "isotope": "33S", "quadrupole_coupling_size_MHz": 15.4, "highest_NQR_line_MHz": 7.83}, "S5": {"Vzz_1e21_V_per_m2": 10.8, "asymmetry": 0.12, "isotope": "33S", "quadrupole_coupling_size_MHz": 18.1, "highest_NQR_line_MHz": 9.07}}}, "structure": {"cell": {"a": 3.963, "b": 18.193, "c": 12.611}, "sites": [["Ba", "4a", 0, 0.1166, 0], ["Ba", "4a", 0, 0.1289, 0.3721], ["In", "4a", 0, 0.215, 0.659], ["Ga", "4a", 0, 0.4383, 0.2477], ["S", "4a", 0, 0.052, 0.6467], ["S", "4a", 0, 0.2899, 0.0249], ["S", "4a", 0, 0.3157, 0.3016], ["S", "4a", 0, 0.3512, 0.6839], ["S", "4a", 0, 0.4989, 0.4009]], "relaxed_in": "r²SCAN+rVV10", "starting_structure": "a calculated one from the Alexandria database"}, "ground_state": {"method": "r²SCAN+rVV10", "program": "dft", "energy_above_hull_meV_per_atom": 29, "magnetic_order": "none"}, "notes_on_the_results": {"notes": ["By Löwdin's projections, Ga's p orbital along the axis of Vzz holds 0.57 electrons, and the two across it 0.55 each on average. These counts move charge from anions to cations, so they compare only between sites with like neighbours, and to about 0.03 electron. In our tests an imbalance of under 0.2 electron followed the gradient poorly.", "Where the asymmetry is near 1, Vzz's sign and axis say little."]}, "run_times": {"this_property": ["r²SCAN+rVV10 single point with electric field gradients (18 atoms, 80 k-points): 15 s on 16 vCPUs (AMD EPYC).", "r²SCAN+rVV10 single point (18 atoms, 80 k-points): 23 s on 16 vCPUs (AMD EPYC).", "Together these used 10 vCPU-minutes."]}}